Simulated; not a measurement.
{"material": "amorphous Hf₅₉Al₃₆Zr₅ oxide", "family": "optical oxide films and glasses", "design": {"base": "Hf", "second": "Zr", "second_percent": 5, "third": "Al", "third_percent": 36, "fourth": null, "fourth_percent": 0}, "nominal_atomic_percent": {"Al": 12.77, "Hf": 20.92, "O": 64.54, "Zr": 1.77}, "method": "One cell of this glass, which learned potentials quenched from the melt and DFT then relaxed. One cell's values scatter about the glass's. Springs kept the hot anions from pairing. So fast a quench leaves more disorder than a real glass has, and the composition may really crystallise or unmix. VASP then calculated the cells in r²SCAN+rVV10 at one k-point, without spin. A learned potential proposes how the ions follow a strain or a field, and directions in which it slides are pinned. That can leave one cell's modulus a fifth too high. The moduli are Voigt's averages, an upper bound. Neighbours are counted within 1.32 times the cation's usual distance to its three nearest anions, and their means are over the cations. The mean bond length averages each kind of bond's median. The formation energy is from the elements' crystals and molecules, with no correction. The electrons' responses are plain r²SCAN's. The spectrum is of independent electrons on a finer mesh, with the empty bands raised by HSE06's shift. Tauc's line is fitted where α is 30,000 to 200,000 per cm, and no gap is given where it ends well below the cells' lowest transitions. The index is at 633 nm, from ε∞ in a finite field, with that spectrum's dispersion.", "check_against_measurements": {"summary": "Against measurements on dense films and bulk glasses of oxides and oxynitrides, this method's mean error, and its root-mean-square error in a change, were: density 1% low and 5% (45 cases); Young's modulus 18% low and 21% (29 cases); index 1% high and 3% (34 cases); dielectric constant κ 3% low and 37% (76 cases); Tauc gap 13% low and 23% (31 cases, and 1 with no value). Over amorphous materials of all sorts, they were 1% high and 2% for 50 bond lengths, and 1% high and 13% for 53 coordination numbers. No formation energy or thermal conductivity was compared.", "properties": {"density": {"bar": "met", "least_change_taken_as_resolved": "12%"}, "Young's modulus": {"bar": "missed, with an error in a change of 21% (23% among films), against a bar of 11% and 64% for predicting no change", "least_change_taken_as_resolved": "26%"}, "refractive index": {"bar": "missed, with an error in a change of 4.1% among films, against a bar of 3.5% and 19% for predicting no change", "least_change_taken_as_resolved": "7%"}, "dielectric constant κ": {"bar": "missed, with an error in a change of 37% (45% among films), against a bar of 15% and 90% for predicting no change", "least_change_taken_as_resolved": "57%"}, "Tauc gap": {"bar": "missed, with an error in a change of 23%, against a bar of 9% and 39% for predicting no change", "least_change_taken_as_resolved": "26%"}, "mean bond length": {"bar": "missed, with an error in a change of 2.7% among films, against a bar of 2% and 22% for predicting no change", "least_change_taken_as_resolved": "4%"}, "mean coordination number": {"bar": "missed, with an error in a change of 13% (15% among films), against a bar of 10% and 69% for predicting no change", "least_change_taken_as_resolved": "17%"}}}, "atoms_in_the_cell": {"Al": 12, "Hf": 20, "O": 62, "Zr": 2}, "density_g_per_cm3": 7.449, "youngs_modulus_gpa": 159.218, "mean_coordination": 5.853, "mean_bond_length_angstrom": 2.034, "formation_energy_ev_per_atom": -3.549, "static_dielectric_constant": 16.37, "refractive_index": 1.981, "tauc_gap_ev": 5.277, "bulk_modulus_gpa": 125.893, "shear_modulus_gpa": 61.75, "electronic_dielectric_constant": 3.821, "hse06_gap_between_levels_at_gamma_ev": 5.277, "failures": [], "structure_from_the_learned_potential": {"cubic_cell_side_angstrom": 10.438, "positions_angstrom": {"Al": [[1.091, 7.092, 0.821], [7.232, 8.753, 6.684], [7.772, 1.108, 6.335], [6.582, 10.2, 2.705], [3.605, 4.762, 3.949], [8.084, 2.361, 1.342], [0.778, 0.073, 8.237], [9.168, 1.878, 9.253], [6.474, 3.604, 9.814], [3.295, 5.936, 9.329], [2.212, 9.821, 6.273], [8.34, 3.115, 4.117]], "Hf": [[3.461, 2.977, 1.103], [6.3, 7.014, 9.425], [6.437, 5.112, 2.08], [1.553, 7.247, 4.244], [0.9, 0.956, 0.891], [2.011, 2.359, 5.722], [6.776, 10.35, 9.442], [3.102, 10.248, 3.437], [1.629, 3.44, 8.859], [5.369, 2.095, 3.918], [8.373, 8.159, 2.118], [0.718, 7.014, 7.651], [9.154, 5.456, 10.002], [4.253, 7.598, 2.052], [0.63, 4.086, 2.533], [8.936, 6.417, 4.729], [9.437, 8.822, 9.766], [9.345, 4.013, 7.1], [9.822, 10.169, 4.481], [3.465, 9.83, 9.889]], "O": [[2.771, 7.32, 10.327], [7.361, 2.001, 9.989], [5.272, 0.083, 3.822], [0.607, 1.656, 8.975], [7.827, 4.144, 0.797], [4.896, 0.76, 9.282], [5.382, 3.633, 0.887], [7.119, 5.172, 9.106], [0.968, 9.813, 10.039], [3.655, 8.255, 4.009], [8.79, 1.617, 4.883], [9.473, 1.525, 0.637], [6.224, 1.94, 5.739], [0.212, 6.718, 5.802], [6.766, 1.481, 2.249], [9.414, 5.832, 7.904], [9.228, 3.119, 2.631], [8.049, 7.064, 0.243], [2.913, 5.904, 5.064], [1.092, 2.958, 4.161], [8.293, 9.969, 3.137], [3.709, 1.728, 2.721], [0.297, 5.702, 3.606], [9.791, 3.679, 9.213], [1.322, 2.989, 0.829], [3.555, 9.465, 1.562], [2.86, 1.207, 0.186], [3.242, 0.64, 5.429], [2.475, 8.004, 6.634], [1.122, 0.375, 2.771], [4.878, 5.802, 3.235], [3.913, 3.299, 4.905], [4.61, 6.471, 8.21], [7.647, 7.224, 5.886], [1.945, 5.514, 8.246], [6.696, 3.67, 3.549], [7.54, 8.407, 8.474], [5.584, 3.213, 8.337], [0.83, 0.645, 6.389], [0.094, 8.896, 7.832], [8.663, 4.415, 5.259], [2.761, 4.324, 2.478], [5.473, 8.56, 6.387], [0.122, 7.065, 9.635], [7.893, 6.287, 2.92], [6.601, 0.242, 7.454], [8.448, 9.862, 5.949], [2.603, 10.125, 8.036], [6.182, 8.501, 2.299], [5.382, 6.374, 0.724], [8.938, 0.146, 8.87], [8.489, 2.28, 7.515], [2.127, 7.162, 2.305], [7.883, 9.572, 0.558], [0.23, 5.451, 0.96], [3.202, 4.272, 9.938], [2.968, 2.541, 7.615], [0.777, 3.558, 6.89], [1.406, 9.299, 4.699], [9.704, 8.146, 3.868], [10.186, 8.31, 1.257], [5.287, 8.824, 9.831]], "Zr": [[4.216, 7.18, 6.235], [4.905, 1.736, 7.447]]}}, "structure_relaxed_by_dft": {"cubic_cell_side_angstrom": 10.415, "positions_angstrom": {"Al": [[1.108, 7.078, 0.808], [7.222, 8.754, 6.672], [7.771, 1.105, 6.316], [6.566, 10.173, 2.709], [3.591, 4.749, 3.944], [8.062, 2.351, 1.339], [0.725, 0.075, 8.214], [9.154, 1.88, 9.228], [6.457, 3.595, 9.786], [3.3, 5.929, 9.293], [2.197, 9.791, 6.272], [8.324, 3.121, 4.106]], "Hf": [[3.453, 2.953, 1.101], [6.279, 7.002, 9.396], [6.424, 5.094, 2.075], [1.536, 7.221, 4.231], [0.89, 0.939, 0.886], [1.999, 2.363, 5.728], [6.761, 10.328, 9.429], [3.095, 10.217, 3.443], [1.629, 3.44, 8.856], [5.349, 2.088, 3.915], [8.371, 8.144, 2.115], [0.729, 6.993, 7.621], [9.141, 5.453, 9.984], [4.259, 7.576, 2.053], [0.632, 4.075, 2.518], [8.903, 6.408, 4.714], [9.415, 8.785, 9.735], [9.312, 4.02, 7.094], [9.828, 10.171, 4.449], [3.434, 9.783, 9.869]], "O": [[2.77, 7.333, 10.272], [7.342, 1.988, 9.964], [5.245, 0.073, 3.813], [0.615, 1.652, 8.971], [7.81, 4.134, 0.793], [4.877, 0.742, 9.262], [5.372, 3.611, 0.889], [7.103, 5.158, 9.084], [0.965, 9.775, 10.012], [3.661, 8.223, 4.019], [8.781, 1.625, 4.866], [9.451, 1.526, 0.634], [6.211, 1.915, 5.723], [0.207, 6.657, 5.782], [6.742, 1.473, 2.244], [9.383, 5.838, 7.904], [9.204, 3.127, 2.617], [8.035, 7.061, 0.238], [2.885, 5.88, 5.05], [1.087, 2.975, 4.164], [8.275, 9.955, 3.128], [3.68, 1.716, 2.727], [0.275, 5.705, 3.562], [9.758, 3.67, 9.197], [1.323, 2.975, 0.819], [3.529, 9.442, 1.573], [2.851, 1.189, 0.191], [3.233, 0.634, 5.436], [2.469, 7.977, 6.604], [1.069, 0.391, 2.793], [4.867, 5.784, 3.234], [3.902, 3.286, 4.896], [4.608, 6.465, 8.178], [7.607, 7.214, 5.877], [1.944, 5.496, 8.232], [6.678, 3.659, 3.545], [7.529, 8.393, 8.459], [5.569, 3.201, 8.314], [0.808, 0.643, 6.365], [0.096, 8.864, 7.786], [8.643, 4.416, 5.247], [2.76, 4.307, 2.469], [5.457, 8.58, 6.384], [0.14, 7.052, 9.606], [7.872, 6.278, 2.904], [6.609, 0.243, 7.449], [8.433, 9.846, 5.925], [2.574, 10.101, 8.02], [6.168, 8.479, 2.298], [5.37, 6.347, 0.719], [8.963, 0.145, 8.841], [8.477, 2.272, 7.5], [2.141, 7.135, 2.291], [7.881, 9.558, 0.556], [0.264, 5.431, 0.935], [3.205, 4.277, 9.93], [2.96, 2.542, 7.61], [0.767, 3.559, 6.884], [1.413, 9.272, 4.688], [9.689, 8.137, 3.868], [10.179, 8.277, 1.256], [5.276, 8.796, 9.834]], "Zr": [[4.23, 7.179, 6.181], [4.883, 1.714, 7.431]]}}, "run_times": ["melt and quench on the learned potential PET-MAD-S 1.6 (with VASP's single points, to correct its pressure), 6 runs (96 to 101 atoms): 6,547 to 9,695 s each on 4 vCPUs (AMD EPYC).", "r²SCAN+rVV10 relaxation in VASP, 6 runs (96 to 101 atoms): 281 to 577 s each on 16 vCPUs (AMD EPYC).", "r²SCAN response to a field in VASP, 4 runs (96 to 101 atoms): 1,040 to 1,860 s each on 16 vCPUs (AMD EPYC).", "r²SCAN+rVV10 force constants in VASP, 4 runs (96 to 101 atoms): 471 to 540 s each on 16 vCPUs (AMD EPYC, Intel Xeon).", "r²SCAN+rVV10 elastic constants in VASP, 6 runs (96 to 101 atoms): 698 to 1,400 s each on 16 vCPUs (AMD EPYC, Intel Xeon).", "HSE06 levels in VASP, 4 runs (96 to 101 atoms): 155 to 257 s each on 16 vCPUs (AMD EPYC, Intel Xeon).", "r²SCAN optical spectrum in VASP, 4 runs (96 to 101 atoms): 437 to 953 s each on 16 vCPUs (AMD EPYC, Intel Xeon)."]}